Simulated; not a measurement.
{"formula": "NbVNi2", "space_group": "P4/mmm", "property": "relaxed structure and formation energy", "method": {"name": "r²SCAN", "program": "dft", "known_error": "On magnetic metals in our tests, it missed measured formation enthalpies by 0.08 eV per atom and volumes by 2% on average. Its competing phases and elements may have used any of our builds. Put on one zero, their energies agreed within 0.13 meV per atom in nine of ten, but about one magnetic run in fifty ended in another state."}, "notes": ["A learned potential took the relaxation's first steps, and DFT finished it. No distortion of lower symmetry was looked for, except any that an order of spins or orbitals brings, so the crystal may be unstable against one.", "The hull is built from a list of measured and predicted phases of these elements, in the same method. Most of those were relaxed by a learned potential and then loosely by DFT, which in a few left the potential's cell as it was.", "In our tests the cohesive energies of 22 transition metals missed by 0.4 eV per atom on average, and a compound carries its elements' errors in proportion.", "The states at the Fermi level are averaged over about 0.1 eV.", "The formation energy is relative to bcc Nb, bcc V and ferromagnetic fcc Ni.", "Our list of phases has no other structure of this formula, so none was compared.", "r²SCAN can give a metal moments that are too large, or that the real one lacks, and can choose the wrong order."], "structure": {"cell": {"a": 2.633, "c": 7.452}, "sites": [["Nb", "1a", 0, 0, 0], ["V", "1b", 0, 0, 0.5], ["Ni", "2h", 0.5, 0.5, 0.2656]], "relaxed_in": "r²SCAN", "before_relaxation": {"source": "a calculated one from the Alexandria database", "space_group": "P4/mmm", "cell": {"a": 2.647, "c": 7.552}, "sites": [["Nb", "1a", 0, 0, 0], ["V", "1b", 0, 0, 0.5], ["Ni", "2h", 0.5, 0.5, 0.2669]]}}, "values": {"formation_energy_eV_per_atom": -0.121, "energy_above_hull_meV_per_atom": 105, "cohesive_energy_eV_per_atom": 5.22, "band_gap_eV": 0.0, "states_at_fermi_level_per_eV_per_atom": 0.83, "unenhanced_sommerfeld_coefficient_mJ_per_K2_per_mol_of_atoms": 1.96, "density_g_per_cm3": 8.4, "volume_Å3_per_atom": 12.91, "magnetic_order": "antiferromagnetic", "kind_of_order_is_decided_in_this_method": true, "net_moment_μB_per_formula_unit": 0.0, "dimensions_of_bonding": 3, "is_polar": false, "nearest_neighbours_Å": {"V–Ni": 2.55, "Nb–Nb": 2.63}, "neighbours": {"Nb": "4 Nb at 2.63 Å and 8 Ni at 2.72 Å [cuboctahedron]", "V": "8 Ni at 2.55 Å and 4 V at 2.63 Å [cuboctahedron]", "Ni": "4 V at 2.55 Å, 4 Ni at 2.63 Å and 4 Nb at 2.72 Å [cuboctahedron]"}, "shortest_distances_of_other_pairs_Å": {"Nb–V": 3.73}, "lowest_mixture_of_other_formulas": [{"formula": "NbNi3", "space_group": "Pmmn", "share_of_atoms": 0.429, "formation_energy_eV_per_atom": -0.281, "structure_is_from": "the Materials Project"}, {"formula": "NbVNi", "space_group": "Ama2", "share_of_atoms": 0.429, "formation_energy_eV_per_atom": -0.189, "structure_is_from": "our own calculations"}, {"formula": "V3Ni", "space_group": "Pm-3n", "share_of_atoms": 0.143, "formation_energy_eV_per_atom": -0.17, "structure_is_from": "the Materials Project"}], "energy_above_that_mixture_meV_per_atom": 105}, "run_times": {"relaxation_and_ground_state": ["The learned potential PET-OMat, first guess at the structure, which DFT may not use (4 atoms): 11 s on 4 vCPUs (AMD EPYC).", "r²SCAN single point, 15 runs: from 3 s (4 atoms, 864 k-points, light settings) to 29 s (8 atoms, 432 k-points, spin-polarised, light settings) on 4 vCPUs (AMD EPYC), summing to 2.0 min.", "r²SCAN single point (8 atoms, 1,944 k-points, spin-polarised): 11 s on 16 vCPUs (AMD EPYC).", "r²SCAN relaxation, 3 runs (4 atoms, 726 k-points): from 6 s (7 steps) to 11 s (spin-polarised, 5 steps) on 4 vCPUs (AMD EPYC), summing to 27 s.", "r²SCAN relaxation, 3 runs: from 7 s (4 atoms, 3,888 k-points, 5 steps) to 50 s (8 atoms, 1,944 k-points, spin-polarised, 4 steps) on 16 vCPUs, summing to 71 s.", "r²SCAN single point with band energies (8 atoms, 1,944 k-points, bands at 205 k-points, spin-polarised): 31 s on 16 vCPUs (Intel Xeon).", "Together these used 41 vCPU-minutes."]}}